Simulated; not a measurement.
{"formula": "Ca2O(SO4)", "space_group": "C2/m", "property": "effective masses", "method": {"name": "r²SCAN without spin–orbit coupling or phonons, as the bare bands' conductivity masses, averaged over each edge's carriers at 300 K", "program": "The DFT code and BoltzTraP2 26.3.1", "known_error": "In our tests against HSE06 with spin–orbit coupling, r²SCAN's mean masses were 8% off for the electrons of 12 semiconductors and 13% off for the holes of nine, which were mostly too light."}, "notes": ["A carrier's mass is the harmonic mean over directions.", "The distance to the next band is the least at one k-point, among the states within 0.1 eV of the edge.", "Values are capped at 50 mₑ. A heavier mass is only rough, and the interpolation's noise can make it far too light.", "Coordinates of k are in the reciprocal axes of the conventional cell.", "The remaining notes are on the crystal's structure and ground state.", "The gap in r²SCAN is typically 20 to 30% too narrow, by our tests."], "structure": {"cell": {"a": 12.158, "b": 5.533, "c": 6.926, "beta": 110.62}, "sites": [["Ca", "4i", 0.0076, 0, 0.7697], ["Ca", "4i", 0.3537, 0, 0.8845], ["S", "4i", 0.3147, 0, 0.3562], ["O", "4g", 0, 0.2495, 0], ["O", "4i", 0.1957, 0, 0.3654], ["O", "4i", 0.4019, 0, 0.5664], ["O", "8j", 0.1712, 0.2818, 0.7617]], "relaxed_in": "r²SCAN", "starting_structure": "a calculated one from the Open Quantum Materials Database"}, "values": {"electron_mass_mₑ": 0.69, "electron_masses_by_direction_mₑ": {"along b": 0.59, "at 2° from the normal to the bc plane": 0.69, "at 2° from c": 0.82}, "electron_density_of_states_mass_mₑ": 0.67, "effective_density_of_conduction_states_at_300_K_per_cm3": 1.4e+19, "conduction_bottom_at": "Γ", "distance_to_the_next_conduction_band_eV": 1.17, "hole_mass_mₑ": 2.3, "hole_masses_by_direction_mₑ": {"along b": 0.79, "at 4° from a": 35, "at 4° from the normal to the ab plane": "over 50"}, "hole_density_of_states_mass_mₑ": 6.9, "effective_density_of_valence_states_at_300_K_per_cm3": 4.6e+20, "valence_top_at": "zone-boundary point k = (1, 0, −0.5)", "distance_to_the_next_valence_band_eV": 0.77}, "ground_state": {"method": "r²SCAN", "program": "dft", "energy_above_hull_meV_per_atom": 99, "magnetic_order": "none"}, "notes_on_the_results": {"notes": ["Holes, whose edge lies at the zone-boundary point k = (1, 0, −0.5): 0.79 mₑ along b, 34.8 at 4° from a and 200 at 4° from the normal to the ab plane, with a harmonic mean of 2.32. Their density-of-states mass, with all bands and valleys, is 6.93 mₑ. At the edge's own wavevector, the next band lies 0.91 eV lower. Among the states within 0.1 eV of the edge, that vertical distance falls to about 0.77 eV."]}, "run_times": {"this_property": ["r²SCAN single point with band energies, 5 runs (16 atoms, 48 k-points): from 8 s (bands at 291 k-points) to 14 s (bands at 320 k-points) on 16 vCPUs (AMD EPYC), summing to 53 s.", "BoltzTraP2, band interpolation and Boltzmann transport (16 atoms, 2 bands, 581 irreducible k-points): 6 s on 4 vCPUs (Intel Xeon).", "Together these used 15 vCPU-minutes."]}}